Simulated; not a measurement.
{"series": "RhCl2* + H* → RhCl* + HCl*, on the clean faces of conductors", "what_changes": "the face", "about": "These values are gathered from the members' own records, and the series may have further members that aren't given here. A pair of members is compared in the methods that have both. The methods disagree on it if two put it in opposite orders, each by more than any stated margin, and it's otherwise too close to tell if one is within that margin. Signs are counted likewise. A percentage is null where the mean size is within the margin. Agreement between methods doesn't show that they're right.", "quantities": [{"quantity": "the reaction's energy, in eV", "methods_and_checks": ["Plane-wave PAW DFT. rev-vdW-DF2 made the structures and vibrations, from starts that learned potentials proposed, and r²SCAN+rVV10, optB88-vdW and RPBE are single points on those structures. optB88-vdW is close kin to rev-vdW-DF2, so their agreement shows little, and RPBE has no dispersion, so it binds large fragments too weakly. A star marks what is adsorbed. Each fragment is alone in its cell on a clean face, where a film that grows is crowded and rough. Energies are electronic, with no zero-point energy unless they say so. Against 9 binding energies of H, O and small molecules on Ru, Rh and Ir, derived from measurements, the mean absolute error was 0.33 eV (29% of the mean size) in rev-vdW-DF2, 0.49 (43%) in r²SCAN+rVV10, 0.33 (29%) in optB88-vdW and 0.29 (25%) in RPBE. In rev-vdW-DF2, all of them were too strong. RPBE's error is mostly that of NH₃ and two alkanes, which it binds too weakly or not at all. In rev-vdW-DF2, 7 differences between them of over 0.2 eV (0.61 on average) were 25% off, and 100% had the right sign. So rev-vdW-DF2 missed our pass mark (0.2 eV and 25%, with differences under 50% off and 85% right in sign). Trends between faces are barely tested. No measured case had a halogen, a precursor or a large ligand, or was on Mo or a compound. In all 26 whole reactions that were checked against tabulated enthalpies (of metal halides, carbonyls and RuO₄), all four methods put the way from the gaseous precursor to the film too far uphill, by a mean 1.6 to 1.9 eV a molecule (47% to 57% of the mean size). Their spread doesn't show this error, and how it's shared among the steps is unknown."], "members": [{"member": "MnP-type RhSi(011)", "rev-vdW-DF2": 0.89, "r²SCAN+rVV10": 1.01, "optB88-vdW": 0.91, "RPBE": 0.66}, {"member": "Rh(111)", "rev-vdW-DF2": 1.69, "r²SCAN+rVV10": 1.89, "optB88-vdW": 1.62, "RPBE": 1.46}, {"member": "RhAl(110)", "rev-vdW-DF2": 1.73, "r²SCAN+rVV10": 1.95, "optB88-vdW": 1.64, "RPBE": 1.36}], "agreement": {"margin": 0.05, "all methods but RPBE": {"on_each_member's_sign": {"agree": 3, "disagree": 0}, "on_each_pair's_order": {"agree": 2, "disagree": 0, "too_close_to_tell": 1}}, "all methods": {"on_each_member's_sign": {"agree": 3, "disagree": 0}, "on_each_pair's_order": {"agree": 2, "disagree": 1}}, "r²SCAN+rVV10 against rev-vdW-DF2": {"on_each_member's_sign": {"agree": 3, "disagree": 0}, "on_each_pair's_order": {"agree": 2, "disagree": 0, "too_close_to_tell": 1}, "mean_difference": 0.18, "mean_absolute_difference_as_percent_of_the_mean_size": 12.5, "mean_absolute_difference_in_changes_between_members_as_percent_of_their_mean_size": 11.9}, "optB88-vdW against rev-vdW-DF2": {"on_each_member's_sign": {"agree": 3, "disagree": 0}, "on_each_pair's_order": {"agree": 2, "disagree": 0, "too_close_to_tell": 1}, "mean_difference": -0.0467, "mean_absolute_difference_as_percent_of_the_mean_size": 4.2, "mean_absolute_difference_in_changes_between_members_as_percent_of_their_mean_size": 13.1}, "RPBE against rev-vdW-DF2": {"on_each_member's_sign": {"agree": 3, "disagree": 0}, "on_each_pair's_order": {"agree": 2, "disagree": 0, "too_close_to_tell": 1}, "mean_difference": -0.277, "mean_absolute_difference_as_percent_of_the_mean_size": 19.3, "mean_absolute_difference_in_changes_between_members_as_percent_of_their_mean_size": 16.7}}}, {"quantity": "the barrier, as the rise from the reactants to the highest of them, the top and the products, in eV", "methods_and_checks": ["Plane-wave PAW DFT. rev-vdW-DF2 made the structures and vibrations, from starts that learned potentials proposed, and r²SCAN+rVV10, optB88-vdW and RPBE are single points on those structures. optB88-vdW is close kin to rev-vdW-DF2, so their agreement shows little, and RPBE has no dispersion, so it binds large fragments too weakly. A star marks what is adsorbed. Each fragment is alone in its cell on a clean face, where a film that grows is crowded and rough. Energies are electronic, with no zero-point energy unless they say so. Against 15 barriers of small molecules on Ru, Rh, Ir and NiAl, derived from measurements (three are those of functionals that match molecular beams, one of them RPBE), the mean absolute error was 0.41 eV (46% of the mean size) in rev-vdW-DF2, 0.50 (55%) in r²SCAN+rVV10, 0.35 (39%) in optB88-vdW and 0.16 (18%) in RPBE. On average rev-vdW-DF2 put the 7 from the gas 0.56 eV (77%) too low, the 5 splittings on the surface 0.29 eV (31%) too low and the 3 recombinations 0.28 eV (22%) too high. In rev-vdW-DF2, 29 differences between them of over 0.2 eV (0.87 on average) were 58% off, and 86% had the right sign. So rev-vdW-DF2 missed our pass mark (0.2 eV and 25%, with differences under 50% off and 85% right in sign). RPBE met it. Trends between faces are barely tested. No measured case had a halogen, a precursor or a large ligand, or was on Mo or a silicide. In all 26 whole reactions that were checked against tabulated enthalpies (of metal halides, carbonyls and RuO₄), all four methods put the way from the gaseous precursor to the film too far uphill, by a mean 1.6 to 1.9 eV a molecule (47% to 57% of the mean size). Their spread doesn't show this error, and how it's shared among the steps is unknown."], "members": [{"member": "MnP-type RhSi(011)", "note": "In DFT a rough band between a minimum of the reactants and one of the products showed no saddle above both, so the top is the highest minimum on it.", "rev-vdW-DF2": 0.9, "r²SCAN+rVV10": 1.02, "optB88-vdW": 0.93, "RPBE": 0.72}, {"member": "Rh(111)", "note": "On the lowest proposed path DFT couldn't converge this step's saddle, so the barrier is only an estimate, which may be too high or too low. ", "rev-vdW-DF2": 1.76, "r²SCAN+rVV10": 2.0, "optB88-vdW": 1.66, "RPBE": 1.46}, {"member": "RhAl(110)", "note": "On the lowest proposed path DFT couldn't converge this step's saddle, so the barrier is only an estimate, which may be too high or too low.", "rev-vdW-DF2": 1.73, "r²SCAN+rVV10": 1.95, "optB88-vdW": 1.64, "RPBE": 1.43}], "agreement": {"margin": 0.05, "all methods but RPBE": {"on_each_member's_sign": {"agree": 3, "disagree": 0}, "on_each_pair's_order": {"agree": 2, "disagree": 0, "too_close_to_tell": 1}}, "all methods": {"on_each_member's_sign": {"agree": 3, "disagree": 0}, "on_each_pair's_order": {"agree": 2, "disagree": 0, "too_close_to_tell": 1}}, "r²SCAN+rVV10 against rev-vdW-DF2": {"on_each_member's_sign": {"agree": 3, "disagree": 0}, "on_each_pair's_order": {"agree": 2, "disagree": 0, "too_close_to_tell": 1}, "mean_difference": 0.193, "mean_absolute_difference_as_percent_of_the_mean_size": 13.2, "mean_absolute_difference_in_changes_between_members_as_percent_of_their_mean_size": 14.0}, "optB88-vdW against rev-vdW-DF2": {"on_each_member's_sign": {"agree": 3, "disagree": 0}, "on_each_pair's_order": {"agree": 2, "disagree": 0, "too_close_to_tell": 1}, "mean_difference": -0.0533, "mean_absolute_difference_as_percent_of_the_mean_size": 5.0, "mean_absolute_difference_in_changes_between_members_as_percent_of_their_mean_size": 15.1}, "RPBE against rev-vdW-DF2": {"on_each_member's_sign": {"agree": 3, "disagree": 0}, "on_each_pair's_order": {"agree": 2, "disagree": 0, "too_close_to_tell": 1}, "mean_difference": -0.26, "mean_absolute_difference_as_percent_of_the_mean_size": 17.8, "mean_absolute_difference_in_changes_between_members_as_percent_of_their_mean_size": 14.0}}}]}